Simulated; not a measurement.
{"formula": "CaHf4N6", "space_group": "Cmcm", "property": "band gap", "method": {"name": "HSE06, without phonons or spin–orbit coupling, but for the values that name the coupling", "program": "dft", "known_error": "In our tests on 150 semiconductors to which it gave 1 to 4 eV, HSE06 missed the measured gap by 0.3 eV on average, and was up to about 1 eV too narrow in ionic ones."}, "notes": ["The change that spin–orbit coupling makes to the gap is from HSE06 made self-consistent with it.", "Coordinates of k are in the reciprocal axes of the conventional cell."], "values": {"band_gap_eV": 1.54, "gap_type": "direct", "valence_top_at": "zone-boundary point k = (0, 1, 0)", "conduction_bottom_at": "zone-boundary point k = (0, 1, 0)", "least_direct_gap_eV": 1.54, "band_gap_with_spin_orbit_eV": 1.54, "least_direct_gap_with_spin_orbit_eV": 1.54}, "structure": {"cell": {"a": 3.177, "b": 10.59, "c": 16.545}, "sites": [["Ca", "4c", 0, 0.1526, 0.25], ["Hf", "8f", 0, 0.103, 0.641], ["Hf", "8f", 0, 0.3683, 0.5484], ["N", "4a", 0, 0, 0], ["N", "4c", 0, 0.8158, 0.25], ["N", "8f", 0, 0.2659, 0.0791], ["N", "8f", 0, 0.4727, 0.6539]], "relaxed_in": "r²SCAN", "starting_structure": "a calculated one from the Alexandria database"}, "ground_state": {"method": "r²SCAN", "program": "dft", "energy_above_hull_meV_per_atom": 0, "band_gap_eV": 1.03, "band_gap_with_spin_orbit_eV": 1.03, "magnetic_order": "none"}, "run_times": {"this_property": ["HSE06 single point with band energies (22 atoms, 54 k-points, bands at 3 k-points): 73 s on 16 vCPUs (AMD EPYC).", "HSE06 single point (22 atoms, 20 k-points): 22 s on 16 vCPUs (AMD EPYC).", "HSE06+SOC single point (22 atoms, 20 k-points): 3.4 min on 16 vCPUs (AMD EPYC).", "Together these used 80 vCPU-minutes."]}}